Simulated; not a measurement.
{"formula": "KBaB5O9", "space_group": "P2_1/c", "property": "relaxed structure and ground state", "method": {"name": "HSEsol", "program": "dft", "in_general": "The crystal is relaxed with density functional theory in a plane-wave PAW code, using HSEsol, a hybrid of PBEsol with a quarter of exact exchange at short range, with spin. DFT starts from a learned potential's guess (PET-MAD or PET-OMat) where that lies near the starting structure, and from the starting structure too where the guess goes far. A few collinear magnetic orders are tried wherever a moment survives, and the relaxation keeps the starting symmetry unless such an order lowers it. All this is at 0 K, for perfectly ordered crystals, without zero-point energy, spin–orbit coupling, a Hubbard U or long-range dispersion forces. Here r²SCAN relaxes each crystal first and searches its magnetic orders. HSEsol then relaxes it again on a coarser k-mesh, and its energy is corrected to the usual mesh by the change that r²SCAN shows between the two. In HSE06, where we tested it, that leaves an error of about 2 meV per atom in an insulator, and up to 20 in a metal. Where both functionals give a crystal no moments and a gap of over 0.15 eV, and r²SCAN shows that the coarser mesh displaces its structure, that is corrected in the same way.", "caveats": ["HSEsol keeps HSE06's screening length, which HSE06's authors chose partly by its agreement with 13 solids' measured band gaps, and this crystal may have been among them."]}, "values": {"volume_Å3_per_atom": 12.26, "density_g_per_cm3": 3.17, "formation_energy_eV_per_atom": -2.723, "band_gap_eV": 6.76, "least_direct_gap_eV": 6.78, "magnetic_order": "none"}, "structure": {"cell": {"a": 6.642, "b": 14.431, "c": 8.46, "beta": 104.62}, "sites": [["K", "4e", 0.0322, 0.0855, 0.3387], ["Ba", "4e", 0.4078, 0.7294, 0.449], ["B", "4e", 0.0459, 0.1547, 0.857], ["B", "4e", 0.0847, 0.2435, 0.615], ["B", "4e", 0.2955, 0.5619, 0.7292], ["B", "4e", 0.3326, 0.1159, 0.7279], ["B", "4e", 0.4212, 0.5484, 0.1787], ["O", "4e", 0.0066, 0.1863, 0.0111], ["O", "4e", 0.0154, 0.7304, 0.7645], ["O", "4e", 0.0894, 0.5749, 0.698], ["O", "4e", 0.2464, 0.1883, 0.6016], ["O", "4e", 0.261, 0.1319, 0.8718], ["O", "4e", 0.2837, 0.0252, 0.6552], ["O", "4e", 0.3621, 0.6363, 0.1571], ["O", "4e", 0.3674, 0.0264, 0.2678], ["O", "4e", 0.4362, 0.6317, 0.7287]], "relaxed_in": "HSEsol", "starting_structure": "a measured one from the Crystallography Open Database", "before_relaxation": {"space_group": "P2_1/c", "cell": {"a": 6.668, "b": 14.511, "c": 8.419, "beta": 105.09}, "sites": [["K", "4e", 0.0321, 0.0855, 0.3367], ["Ba", "4e", 0.4094, 0.7298, 0.4426], ["B", "4e", 0.044, 0.1542, 0.8642], ["B", "4e", 0.084, 0.2439, 0.6209], ["B", "4e", 0.295, 0.5611, 0.7278], ["B", "4e", 0.335, 0.1143, 0.7321], ["B", "4e", 0.42, 0.5474, 0.1748], ["O", "4e", 0.0111, 0.1848, 0.0195], ["O", "4e", 0.0153, 0.7304, 0.7581], ["O", "4e", 0.0897, 0.5746, 0.6933], ["O", "4e", 0.2464, 0.1877, 0.6057], ["O", "4e", 0.2609, 0.1304, 0.878], ["O", "4e", 0.2828, 0.0259, 0.6571], ["O", "4e", 0.362, 0.6354, 0.1487], ["O", "4e", 0.3672, 0.0254, 0.271], ["O", "4e", 0.4356, 0.6317, 0.7207]]}}, "measured": ["Measured at an unlisted temperature: a = 6.668 Å, b = 14.511 Å, c = 8.419 Å and β = 105.09° (Mutailipu et al., Inorganic Chemistry, 2016; COD 4348978). The relaxed volume is 0.2% smaller. In the measured cell, the relaxed fractional coordinates put every atom within 0.08 Å of its measured place."], "notes_on_the_results": {"notes": ["Relaxed KBaB₅O₉: space group P2_1/c, 64 atoms in the primitive cell, 12.26 Å³ per atom, 3.17 g/cm³", "Neighbours: K has 8 O at 2.59 to 3.10 Å [1 more O at 3.62 Å]. Ba has 8 O at 2.69 to 2.92 Å [distorted BaO₈ hexagonal bipyramid]. B1 and B4 have 4 O at 1.43 to 1.50 Å. B2, B3 and B5 have 3 O at 1.33 to 1.40 Å. O1 and O2 have 2 B at 1.36 to 1.49 Å (121 to 133° apart), 1 Ba at 2.74 to 2.92 Å and 1 K at 2.79 to 3.10 Å. O3 and O8 have 2 B at 1.34 to 1.46 Å (123 to 133° apart) and 1 K at 2.59 to 2.67 Å. O4 has 2 B at 1.37 and 1.50 Å (121° apart), 1 Ba at 2.71 Å and 1 K at 2.75 Å. O5 has 2 B at 1.43 and 1.44 Å (120° apart) and 1 Ba at 2.73 Å. O6 has 2 B at 1.38 and 1.45 Å (124° apart) and 2 K at 2.65 and 2.91 Å. O7 has 1 B at 1.33 Å, 2 Ba at 2.69 and 2.76 Å and 1 K at 2.73 Å. O9 has 2 B at 1.37 and 1.50 Å (123° apart) and 2 Ba at 2.72 and 2.78 Å. The shortest K–B distance is 3.03 Å, Ba–B 3.20 Å, K–K 3.78 Å and K–Ba 3.90 Å.", "Formation energy: −2.723 eV per atom, from bcc K (space group Im-3m), bcc Ba (space group Im-3m), α-rhombohedral B (space group R-3m) and O₂ molecules.", "Magnetism: no moments.", "r²SCAN had relaxed the crystal to 12.46 Å³ per atom.", "Band gap (HSEsol): 6.76 eV, indirect, from a point near k = (0.25, 0.5, −0.25) to Γ. The least direct gap is 6.78 eV, at Γ. On this structure r²SCAN's gap is 5.64 eV, from a point near k = (0.26, 0, 0.2) to Γ, and its least direct gap is 5.66 eV. Here k is in the reciprocal axes of the conventional cell."]}, "run_times": {"this_calculation": ["The learned potential PET-MAD, first guess at the structure, which DFT may not use (64 atoms): 30 s on 4 vCPUs (AMD EPYC).", "r²SCAN single point, 3 runs (64 atoms): from 21 s (48 k-points) to 68 s (12 k-points, spin-polarised) on 16 vCPUs, summing to 1.8 min.", "r²SCAN single point (64 atoms, 6 k-points): 13 s on 4 vCPUs (AMD EPYC).", "r²SCAN relaxation (64 atoms, 12 k-points, 7 steps): 27 s on 16 vCPUs (AMD EPYC).", "HSEsol relaxation (64 atoms, 6 k-points, 8 steps): 10 min on 32 vCPUs (AMD EPYC).", "r²SCAN single point with band energies, 2 runs (64 atoms, 12 k-points): 19 s (bands at 21 k-points) and 50 s (bands at 81 k-points) on 16 vCPUs (AMD EPYC).", "HSEsol single point with band energies (64 atoms, 8 k-points, bands at 1 k-point): 2.4 min on 32 vCPUs (AMD EPYC).", "Together these used 7.8 vCPU-hours."]}}